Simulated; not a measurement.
{"material": "amorphous Mg₀.₇Hf₀.₃O₁.₃ on Si", "family": "amorphous insulators on silicon, germanium and other cubic channels", "design": {"channel": "Si", "host": "Mg", "guest": "Hf", "share": 0.3, "nitrogen": 0}, "what": "one cell of amorphous Mg₀.₇Hf₀.₃O₁.₃", "formula": "Hf15Mg35O65", "method": "Quenched from the melt with the learned potential PET-MAD, which also gave the vibrations, and relaxed with its cell in r²SCAN (our DFT code). The gap with vibrations is from one snapshot, so its difference from the gap at rest is noisy. A gap is at Γ. It passes over one filled level for every 20 anions, and up to as many empty ones that are spread over fewer than ten atoms. The optical permittivity is from r²SCAN in VASP.", "check_against_measurements": {"summary": "This method failed its check, against internal photoemission from one group on 12 channels and photoemission from seven groups on silicon. Between channels, a change in the insulator's conduction edge over the channel's valence edge was 0.68 eV off (root mean square), where 0.5 was allowed and predicting no change gives 0.70. A change of insulator was 0.69 eV off for electrons, against 0.64, and 0.87 for holes, against 0.92. Without silica, both were about twice as far off as predicting no change. Against internal photoemission, the conduction edges of insulators other than silica lay 0.5 eV too low on silicon, on average, and 0.5 eV too high on germanium. Barriers for holes were 0.7 eV too high on average, and Al₂O₃'s and HfO₂'s on silicon 0.9 to 2.3 eV too high. Nine of the alloy channels weren't compared, SiGe among them. The channel's gap, which the barrier for electrons subtracts, is unchecked, as are the density, the permittivity and the bonds.", "properties": {}}, "caveats": ["By our own rule, a cell is partly crystallised if its cations' strongest Bragg peak is over half a perfect crystal's. Glassy ones have 0.15 to 0.4 of it, and some lie between.", "The hybrid's gaps of these glasses can miss those of real films by about 2 eV either way. Silica's is 9.9 eV against a measured 8.9 (Afanas'ev and Stesmans, 2000)."], "quench_ps": 14.4, "partly_crystallised": false, "density_g_cm3": 5.468, "optical_permittivity_zz": 3.293, "gap_ev": {"r2scan": 4.04, "hse06": 5.025, "dielectric_dependent_pbe0": 6.263, "dielectric_dependent_pbe0_with_vibrations": 5.933}, "cations": {"Hf": {"anions_around": 6.2, "median_bond_angstrom": 2.107}, "Mg": {"anions_around": 4.857, "median_bond_angstrom": 2.033}}, "largest_force_left_ev_angstrom": 0.044, "structure_from_learned_potential": {"lattice_angstrom": [[11.151, 0.0, 0.0], [0.0, 11.151, 0.0], [0.0, 0.0, 11.151]], "sites_fractional": [["Hf", 0.8069, 0.2465, 0.1342], ["O", 0.7639, 0.6124, 0.0093], ["O", 0.0075, 0.5638, 0.2661], ["O", 0.4052, 0.0467, 0.7563], ["O", 0.5069, 0.5249, 0.2749], ["O", 0.6803, 0.3814, 0.1789], ["Hf", 0.9298, 0.6497, 0.104], ["Hf", 0.6373, 0.5499, 0.1318], ["O", 0.6179, 0.8879, 0.6609], ["Mg", 0.8316, 0.7962, 0.4636], ["O", 0.6986, 0.8798, 0.9132], ["O", 0.7795, 0.6103, 0.239], ["Mg", 0.3331, 0.6672, 0.4623], ["Mg", 0.1847, 0.7594, 0.6398], ["Mg", 0.6683, 0.0722, 0.3075], ["O", 0.6238, 0.1623, 0.1483], ["O", 0.5085, 0.0038, 0.3167], ["Mg", 0.705, 0.7887, 0.0614], ["Mg", 0.5512, 0.9595, 0.81], ["O", 0.5113, 0.302, 0.6261], ["Mg", 0.4452, 0.5833, 0.9049], ["Hf", 0.3374, 0.4108, 0.2889], ["O", 0.823, 0.7526, 0.7355], ["O", 0.3572, 0.8527, 0.1853], ["Hf", 0.5406, 0.4769, 0.6404], ["Mg", 0.1967, 0.5807, 0.1146], ["O", 0.8768, 0.8238, 0.0667], ["O", 0.8658, 0.1868, 0.6051], ["O", 0.0523, 0.1108, 0.4622], ["O", 0.2711, 0.5911, 0.2978], ["O", 0.3467, 0.6406, 0.0431], ["O", 0.9803, 0.2059, 0.8194], ["Mg", 0.6564, 0.025, 0.0394], ["O", 0.8353, 0.0811, 0.0193], ["Mg", 0.3385, 0.0592, 0.9146], ["Mg", 0.832, 0.5984, 0.6639], ["O", 0.488, 0.6098, 0.5361], ["O", 0.7052, 0.9265, 0.1851], ["O", 0.8595, 0.0074, 0.7605], ["Mg", 0.129, 0.7934, 0.9372], ["Hf", 0.2884, 0.3144, 0.0097], ["O", 0.1683, 0.1381, 0.6854], ["Mg", 0.9137, 0.2178, 0.4227], ["O", 0.1067, 0.4167, 0.6943], ["O", 0.4959, 0.75, 0.8667], ["O", 0.4471, 0.7677, 0.3707], ["Mg", 0.7361, 0.4723, 0.8888], ["Hf", 0.3483, 0.9322, 0.3736], ["O", 0.2074, 0.4235, 0.8943], ["O", 0.9432, 0.8381, 0.3235], ["Hf", 0.8914, 0.9533, 0.1976], ["Mg", 0.5829, 0.8449, 0.2821], ["Mg", 0.1006, 0.7145, 0.3019], ["Mg", 0.6511, 0.745, 0.7784], ["O", 0.3409, 0.0774, 0.4904], ["Hf", 0.0471, 0.5336, 0.8568], ["O", 0.7415, 0.3018, 0.959], ["O", 0.2086, 0.4055, 0.1539], ["Mg", 0.2513, 0.5249, 0.7123], ["Mg", 0.1212, 0.449, 0.5137], ["Hf", 0.0074, 0.0663, 0.6541], ["O", 0.2186, 0.3466, 0.4042], ["Mg", 0.6042, 0.3735, 0.3353], ["O", 0.954, 0.3931, 0.4971], ["O", 0.8731, 0.9536, 0.5318], ["O", 0.6518, 0.1172, 0.4792], ["O", 0.6684, 0.5561, 0.7367], ["O", 0.1051, 0.9127, 0.6165], ["O", 0.18, 0.8618, 0.3516], ["O", 0.8377, 0.1143, 0.275], ["O", 0.6913, 0.472, 0.4503], ["O", 0.8883, 0.635, 0.5025], ["O", 0.2623, 0.9034, 0.9698], ["O", 0.5617, 0.7263, 0.1368], ["O", 0.5655, 0.4797, 0.9816], ["Mg", 0.5666, 0.3029, 0.0353], ["Mg", 0.0326, 0.3931, 0.1793], ["O", 0.17, 0.6617, 0.797], ["Mg", 0.4968, 0.1995, 0.7654], ["Mg", 0.0445, 0.9345, 0.4432], ["Mg", 0.5214, 0.8033, 0.5411], ["O", 0.2794, 0.0767, 0.2596], ["O", 0.4136, 0.5027, 0.7554], ["Mg", 0.2107, 0.1672, 0.4078], ["Mg", 0.2817, 0.0055, 0.6387], ["O", 0.0221, 0.5065, 0.0349], ["O", 0.4923, 0.9853, 0.9858], ["O", 0.3385, 0.8374, 0.5589], ["O", 0.6654, 0.7815, 0.4268], ["O", 0.049, 0.0121, 0.1352], ["O", 0.1994, 0.1697, 0.955], ["O", 0.6502, 0.1139, 0.7707], ["O", 0.4308, 0.2477, 0.9204], ["Hf", 0.0234, 0.1074, 0.9812], ["Mg", 0.4866, 0.1792, 0.4999], ["O", 0.9817, 0.2575, 0.0783], ["O", 0.4118, 0.3109, 0.1442], ["Mg", 0.6029, 0.621, 0.4024], ["O", 0.1031, 0.7323, 0.12], ["Hf", 0.7323, 0.0345, 0.6156], ["O", 0.4606, 0.2841, 0.3621], ["Mg", 0.4435, 0.1492, 0.2285], ["Hf", 0.8758, 0.8573, 0.8656], ["Mg", 0.9378, 0.3395, 0.6683], ["Hf", 0.8648, 0.505, 0.3808], ["O", 0.8896, 0.3436, 0.2776], ["O", 0.205, 0.601, 0.5561], ["O", 0.8911, 0.4756, 0.7808], ["O", 0.9766, 0.6939, 0.9146], ["Hf", 0.4132, 0.8227, 0.0151], ["Mg", 0.4036, 0.6798, 0.2212], ["O", 0.0362, 0.9435, 0.8928], ["Mg", 0.2016, 0.9346, 0.1666], ["Mg", 0.148, 0.2706, 0.7894], ["Mg", 0.7995, 0.1675, 0.8489]]}, "structure_after_r2scan": {"lattice_angstrom": [[11.359, -0.052, 0.203], [-0.052, 11.008, 0.033], [0.203, 0.033, 11.097]], "sites_fractional": [["Hf", 0.8057, 0.2477, 0.1338], ["O", 0.7682, 0.6114, 0.0103], ["O", 0.0055, 0.5653, 0.2661], ["O", 0.4096, 0.0458, 0.7545], ["O", 0.5072, 0.5229, 0.2771], ["O", 0.6817, 0.3801, 0.1832], ["Hf", 0.9306, 0.6499, 0.1041], ["Hf", 0.6392, 0.548, 0.133], ["O", 0.6201, 0.8869, 0.6608], ["Mg", 0.8232, 0.7982, 0.4588], ["O", 0.7012, 0.8796, 0.9159], ["O", 0.7791, 0.6099, 0.2399], ["Mg", 0.3349, 0.6614, 0.4626], ["Mg", 0.1823, 0.7589, 0.6373], ["Mg", 0.6649, 0.0709, 0.3084], ["O", 0.6234, 0.1607, 0.1469], ["O", 0.5051, 0.0039, 0.3186], ["Mg", 0.7085, 0.7872, 0.0644], ["Mg", 0.551, 0.9571, 0.8118], ["O", 0.5123, 0.3018, 0.6212], ["Mg", 0.4543, 0.5826, 0.9043], ["Hf", 0.3373, 0.4071, 0.2864], ["O", 0.825, 0.752, 0.7377], ["O", 0.3532, 0.8494, 0.1858], ["Hf", 0.5458, 0.4775, 0.6381], ["Mg", 0.199, 0.5832, 0.1196], ["O", 0.8774, 0.8244, 0.0661], ["O", 0.8649, 0.1888, 0.6096], ["O", 0.0507, 0.1133, 0.4652], ["O", 0.2738, 0.5864, 0.2977], ["O", 0.351, 0.6362, 0.0438], ["O", 0.9832, 0.207, 0.8181], ["Mg", 0.6565, 0.0229, 0.0378], ["O", 0.8387, 0.0789, 0.0209], ["Mg", 0.3424, 0.0634, 0.9159], ["Mg", 0.8341, 0.5983, 0.6637], ["O", 0.4865, 0.61, 0.5379], ["O", 0.7054, 0.9264, 0.1862], ["O", 0.8588, 0.0074, 0.7602], ["Mg", 0.1277, 0.7985, 0.9347], ["Hf", 0.2906, 0.3185, 0.0056], ["O", 0.1698, 0.1323, 0.6883], ["Mg", 0.9129, 0.2186, 0.4254], ["O", 0.1073, 0.4159, 0.6943], ["O", 0.4995, 0.7534, 0.8654], ["O", 0.4445, 0.7666, 0.3702], ["Mg", 0.7402, 0.474, 0.8883], ["Hf", 0.3437, 0.9297, 0.373], ["O", 0.209, 0.4247, 0.8901], ["O", 0.9407, 0.8389, 0.319], ["Hf", 0.8888, 0.9562, 0.1949], ["Mg", 0.5795, 0.845, 0.2814], ["Mg", 0.0895, 0.7208, 0.3017], ["Mg", 0.6554, 0.7467, 0.7779], ["O", 0.3364, 0.0768, 0.4896], ["Hf", 0.048, 0.534, 0.856], ["O", 0.7442, 0.3014, 0.9586], ["O", 0.2079, 0.4026, 0.1533], ["Mg", 0.2566, 0.5244, 0.7161], ["Mg", 0.1215, 0.4498, 0.5137], ["Hf", 0.0099, 0.0647, 0.6567], ["O", 0.2194, 0.3447, 0.4064], ["Mg", 0.6009, 0.3719, 0.3411], ["O", 0.9543, 0.3974, 0.4982], ["O", 0.8683, 0.9549, 0.5268], ["O", 0.649, 0.1163, 0.4813], ["O", 0.6703, 0.5545, 0.7356], ["O", 0.0938, 0.9067, 0.6149], ["O", 0.1748, 0.8629, 0.3541], ["O", 0.8334, 0.1149, 0.276], ["O", 0.6866, 0.4725, 0.4543], ["O", 0.8842, 0.6391, 0.4996], ["O", 0.2631, 0.9046, 0.969], ["O", 0.5625, 0.7251, 0.1369], ["O", 0.5711, 0.4799, 0.9826], ["Mg", 0.5673, 0.3007, 0.0334], ["Mg", 0.0327, 0.3918, 0.1787], ["O", 0.1718, 0.6642, 0.7971], ["Mg", 0.5022, 0.199, 0.763], ["Mg", 0.0365, 0.9349, 0.4431], ["Mg", 0.5179, 0.8057, 0.5439], ["O", 0.28, 0.0761, 0.2581], ["O", 0.4176, 0.5021, 0.7563], ["Mg", 0.21, 0.1653, 0.4092], ["Mg", 0.286, 0.0055, 0.6427], ["O", 0.0224, 0.5058, 0.0348], ["O", 0.492, 0.9866, 0.988], ["O", 0.3349, 0.8382, 0.5612], ["O", 0.6604, 0.7843, 0.4248], ["O", 0.0488, 0.0126, 0.1339], ["O", 0.2002, 0.1727, 0.9555], ["O", 0.6524, 0.1143, 0.7757], ["O", 0.4324, 0.2468, 0.9183], ["Hf", 0.0251, 0.1099, 0.9798], ["Mg", 0.4829, 0.1747, 0.498], ["O", 0.9786, 0.2593, 0.0767], ["O", 0.4106, 0.3107, 0.1398], ["Mg", 0.601, 0.6218, 0.4008], ["O", 0.1037, 0.7348, 0.1187], ["Hf", 0.7339, 0.038, 0.6159], ["O", 0.4579, 0.2809, 0.3598], ["Mg", 0.4444, 0.1481, 0.2258], ["Hf", 0.8769, 0.8573, 0.8656], ["Mg", 0.9414, 0.3406, 0.6717], ["Hf", 0.8618, 0.505, 0.3817], ["O", 0.8872, 0.3442, 0.2793], ["O", 0.2066, 0.599, 0.5582], ["O", 0.8943, 0.4791, 0.7814], ["O", 0.9786, 0.6956, 0.9137], ["Hf", 0.4095, 0.8226, 0.0145], ["Mg", 0.4063, 0.6762, 0.2208], ["O", 0.0365, 0.9475, 0.8855], ["Mg", 0.1994, 0.9349, 0.1665], ["Mg", 0.1513, 0.2705, 0.7879], ["Mg", 0.8029, 0.1663, 0.8484]]}, "run_times": ["r²SCAN and HSE06 on the channel's crystal in our DFT code (8 atoms): 26 s on 16 vCPUs (Intel Xeon).", "melt, quench and vibrations of the glass with PET-MAD, 6 runs (115 atoms): 2,476 to 5,601 s each on 4 vCPUs (AMD EPYC).", "r²SCAN relaxation of the glass in our DFT code, 6 runs (115 atoms): 113 to 581 s each on 16 vCPUs (AMD EPYC, Intel Xeon).", "levels of the glass in our DFT code, once with HSE06 and twice with dielectric-dependent PBE0, 6 runs (115 atoms): 352 to 670 s each on 16 vCPUs (AMD EPYC, Intel Xeon).", "melt and quench of the insulator on the channel with PET-MAD, 10 runs (233 atoms): 897 to 1,316 s each on 16 vCPUs (AMD EPYC, Intel Xeon).", "r²SCAN relaxation of the stack in our DFT code, 10 runs (233 atoms): 163 to 387 s each on 16 vCPUs (AMD EPYC, Intel Xeon)."]}